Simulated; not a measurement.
{"layers_of": "acac", "formula": "C5H7O2", "series": "Only the coverage changes.", "abbreviations": {"acac": "acetylacetonate, C5H7O2"}, "face": "Cu(111)", "about": "Part of a network of reactions for the thermal atomic layer deposition of Cu on itself. The slab was cut from the crystal at rev-vdW-DF2's lattice (a = 3.608 Å), and is 6.2 Å thick, with its lowest 50% of atoms held. In rev-vdW-DF2's tests of this slab with Cl, CO and an adatom, a finer k-mesh than the energies' moved an energy of adsorption by up to 0.02 eV (1.4%), a wider cell (where the site was the same) by 0.03 eV (2.2%), and more held layers by 0.04 eV (3.0%), where the percentages are of those energies' mean size.", "method": "Plane-wave PAW DFT in our DFT code. rev-vdW-DF2 made the structures and vibrations, from starts that learned potentials proposed, and r²SCAN+rVV10, optB88-vdW and RPBE are single points on those structures. optB88-vdW is close kin to rev-vdW-DF2, so their agreement shows little. RPBE has no dispersion, so it binds large fragments too weakly, to the slab and to each other. A star marks what is adsorbed. Energies are electronic, with no zero-point energy unless they say so. PET-MAD ran with D3 dispersion. The slab is Cu64, with its lowest 32 atoms held, in a cell of 0.90 nm² by 27.5 Å, with a dipole correction. Its k-mesh is 2×2 shifted for structures and 4×4 shifted for energies, which are extrapolated from a Gaussian smearing of 0.2 eV. Each energy had a search for lower electronic states. rev-vdW-DF2's also tested for a magnet, and the other methods have spin only where it found one. Each layer is the lowest that was found with every copy whole and touching the slab, and with no atom of the slab over about 1.8 Å from its site. It has to repeat with the cell, so an order that doesn't fit is missed. Copies may not come within bonding distance, of about 1.25 single bonds, except by metal, Si or B atoms, or as bare P. Nothing here tests a layer against breaking up, or against a compound of the film. The cell holds only a few copies, and some counts can't pack evenly in it. So where the binding jumps, and by how much, depends on the cell as well as on the ligand. ", "known_errors": ["Against 9 binding energies of H, O and small molecules on Ru, Rh and Ir, derived from measurements, the mean absolute error was 0.33 eV (29% of the mean size) in rev-vdW-DF2, 0.49 (43%) in r²SCAN+rVV10, 0.33 (29%) in optB88-vdW and 0.29 (25%) in RPBE. In rev-vdW-DF2, all of them were too strong. RPBE's error is mostly that of NH₃ and two alkanes, which it binds too weakly or not at all. In rev-vdW-DF2, 7 differences between them of over 0.2 eV (0.61 on average) were 25% off, and 100% had the right sign. So rev-vdW-DF2 missed our pass mark (0.2 eV and 25%, with differences under 50% off and 85% right in sign). Trends between faces are barely tested. No measured case had a halogen, a precursor or a large ligand, or was on Mo or a compound.", "Against the 7 densest layers seen in vacuum on Ru and Rh, the mean absolute error was 0.10 of a layer (17% of the mean size) in rev-vdW-DF2, 0.14 (23%) in r²SCAN+rVV10, 0.10 (17%) in optB88-vdW and 0.08 (14%) in RPBE. Ours end where one more molecule binds by under 30 kT, partly at assumed temperatures, and Cl's and Br's were 56% and 31% too dense in rev-vdW-DF2, though slow sticking may limit the measured ones. Against 2 measured falls of binding with coverage on Ru, the mean absolute error was 0.18 eV (41% of the mean size) in rev-vdW-DF2, 0.15 (34%) in r²SCAN+rVV10, 0.18 (40%) in optB88-vdW and 0.07 (16%) in RPBE. So rev-vdW-DF2 met our pass mark (20% in the layers, and 0.2 eV and 50% in the falls). No measured case was of a large ligand, or on Mo or a compound.", "For 42 random fragments and faces, a search twice as long from another seed differed by 0.010 eV a copy on average over 216 counts (4% of their mean change with coverage), and 0.24 at worst, where no atom of the slab had moved by over 0.8 Å. Where one had, it was 0.037 eV a copy on average over 69 counts (11% of their mean change with coverage), and 0.23 at worst.", "In 54 random cases with no spin in the narrower cells, VASP's r²SCAN+rVV10 gave the changes in a copy's mean energy with coverage within 0.011 eV of this program's on average (2.4% of their mean size), and 0.05 eV at worst."], "search": "At each count the learned potential PET-MAD began 64 to 96 relaxations, of ordered and random arrangements and of changes to the lowest. Another learned potential also ranked the lowest, with short anneals. DFT relaxed up to 5 of each count, and a lower one may exist.", "reaction": "5 CH4(g) + 2 H2O(g) → acac* + 8.5 H2(g)", "how_to_read": "A further copy's energy is the mean for those added since the row before. Structures have z from the clean slab's highest atom, and leave out H. Distances between copies leave out H.", "clean_face_in_rev-vdW-DF2": {"sides_Å": [[10.2, 0.0], [-5.1, 8.84]], "repeats_of_its_smallest_cell": 16, "work_function_eV": 5.02, "highest_atoms_Å": "Cu -0.03 1.49 -2.06; Cu -1.30 3.70 -2.06; Cu -2.58 5.91 -2.06; Cu -3.85 8.12 -2.06; Cu 2.52 1.49 -2.06; Cu 1.25 3.70 -2.06; Cu -0.03 5.91 -2.06; Cu -1.30 8.12 -2.06; Cu 5.08 1.49 -2.06; Cu 3.80 3.70 -2.06; Cu 2.52 5.91 -2.06; Cu 1.25 8.12 -2.06; Cu 7.63 1.49 -2.06; Cu 6.35 3.70 -2.06; Cu 5.07 5.91 -2.06; Cu 3.80 8.12 -2.06; Cu 1.24 0.75 0.00; Cu -0.03 2.96 0.00; Cu -1.31 5.17 0.00; Cu -2.58 7.38 0.00; Cu 3.80 0.75 0.00; Cu 2.52 2.96 0.00; Cu 1.24 5.17 0.00; Cu -0.03 7.38 0.00; Cu 6.35 0.75 0.00; Cu 5.07 2.96 0.00; Cu 3.80 5.17 0.00; Cu 2.52 7.38 0.00; Cu 8.90 0.75 0.00; Cu 7.62 2.96 0.00; Cu 6.35 5.17 0.00; Cu 5.07 7.38 0.00"}, "layers": [{"copies": 1, "per_nm²": 1.1, "each_further_copy_eV": {"rev-vdW-DF2": 5.02, "r²SCAN+rVV10": 5.29, "optB88-vdW": 4.75, "RPBE": 7.05, "range": "2.30 eV, 42% of their mean size (0.54 eV without RPBE)", "signs": "agree"}, "in_rev-vdW-DF2": {"copies_by_their_bonds": {"O to 2 Cu (×2)": 1}, "bonds_to_the_slab_Å": {"O–Cu": "2.07 to 2.21"}, "mean_bader_charge_e": -0.7, "work_function_eV": 3.99, "largest_move_of_a_slab_atom_Å": 0.1, "structure_Å": "C -0.96 2.37 3.52; C 0.08 1.52 2.86; O 0.57 1.95 1.75; C 0.46 0.29 3.43; C 1.34 -0.65 2.86; C 1.55 -1.99 3.51; O 1.98 -0.44 1.76"}}, {"copies": 2, "per_nm²": 2.2, "each_further_copy_eV": {"rev-vdW-DF2": 4.85, "r²SCAN+rVV10": 5.12, "optB88-vdW": 4.52, "RPBE": 7.17, "range": "2.65 eV, 49% of their mean size (0.60 eV without RPBE)", "signs": "agree"}, "mean_of_all_copies_eV": {"rev-vdW-DF2": 4.93, "r²SCAN+rVV10": 5.2, "optB88-vdW": 4.64, "RPBE": 7.11}, "in_rev-vdW-DF2": {"copies_by_their_bonds": {"O to 1 Cu (×2)": 1, "O to 1 Cu; O to 2 Cu": 1}, "bonds_to_the_slab_Å": {"O–Cu": "2.10 to 2.19"}, "to_the_nearest_other_copy_Å": "3.17", "mean_bader_charge_e": -0.73, "work_function_eV": 3.31, "largest_move_of_a_slab_atom_Å": 0.11, "structure_Å": "C 6.36 -2.07 3.47; C 6.44 -0.70 2.86; O 5.71 -0.47 1.83; C 7.32 0.26 3.40; C 7.60 1.53 2.86; C 8.65 2.41 3.49; O 7.04 1.98 1.80; C 3.21 1.11 3.62; C 3.85 2.23 2.85; O 3.84 2.10 1.57; C 4.40 3.34 3.50; C 5.05 4.41 2.87; C 5.69 5.51 3.67; O 5.15 4.52 1.59"}}, {"copies": 3, "per_nm²": 3.3, "each_further_copy_eV": {"rev-vdW-DF2": 5.22, "r²SCAN+rVV10": 5.58, "optB88-vdW": 4.8, "RPBE": 7.85, "range": "3.05 eV, 52% of their mean size (0.78 eV without RPBE)", "signs": "agree"}, "mean_of_all_copies_eV": {"rev-vdW-DF2": 5.03, "r²SCAN+rVV10": 5.33, "optB88-vdW": 4.69, "RPBE": 7.36}, "in_rev-vdW-DF2": {"copies_by_their_bonds": {"O to 3 Cu": 1, "O to 1 Cu; O to 3 Cu": 1, "O to 1 Cu; O to 2 Cu": 1}, "bonds_to_the_slab_Å": {"O–Cu": "2.02 to 2.19"}, "to_the_nearest_other_copy_Å": "3.03 to 3.19", "mean_bader_charge_e": -0.73, "work_function_eV": 3.1, "largest_move_of_a_slab_atom_Å": 0.2, "structure_Å": "C 10.63 0.82 4.51; C 9.69 0.54 3.36; O 10.04 0.91 2.20; C 8.46 -0.11 3.68; C 7.45 -0.39 2.78; C 6.19 -1.09 3.19; O 7.51 -0.06 1.52; C 3.26 4.93 4.21; C 4.17 5.56 3.18; O 3.69 5.66 2.01; C 5.45 6.02 3.59; C 6.43 6.59 2.79; C 7.70 7.12 3.37; O 6.34 6.70 1.49; C 5.24 2.00 4.31; C 6.05 2.73 3.26; O 5.47 3.01 2.17; C 7.38 3.09 3.62; C 8.31 3.76 2.84; C 9.69 4.05 3.36; O 8.06 4.16 1.62"}}, {"copies": 4, "per_nm²": 4.4, "each_further_copy_eV": {"rev-vdW-DF2": 6.07, "r²SCAN+rVV10": 6.42, "optB88-vdW": 5.68, "RPBE": 9.23, "range": "3.55 eV, 52% of their mean size (0.74 eV without RPBE)", "signs": "agree"}, "mean_of_all_copies_eV": {"rev-vdW-DF2": 5.29, "r²SCAN+rVV10": 5.6, "optB88-vdW": 4.94, "RPBE": 7.82}, "in_rev-vdW-DF2": {"copies_by_their_bonds": {"O to 1 Cu; O to 3 Cu": 2, "O to 2 Cu": 2}, "bonds_to_the_slab_Å": {"O–Cu": "2.00 to 2.15"}, "to_the_nearest_other_copy_Å": "2.94 to 2.95", "mean_bader_charge_e": -0.68, "work_function_eV": 3.51, "largest_move_of_a_slab_atom_Å": 0.15, "structure_Å": "C -1.20 4.97 4.64; C -1.92 5.40 3.38; O -1.46 5.05 2.26; C -3.08 6.19 3.62; C -3.95 6.76 2.72; C -5.02 7.67 3.17; O -3.84 6.62 1.42; C 3.90 4.97 4.64; C 3.18 5.41 3.38; O 3.65 5.05 2.26; C 2.02 6.19 3.62; C 1.16 6.77 2.72; C 0.08 7.67 3.16; O 1.26 6.62 1.42; C 2.58 0.50 5.33; C 3.13 0.92 3.97; O 2.58 0.50 2.93; C 4.30 1.75 3.99; C 4.94 2.25 2.87; C 6.15 3.11 3.00; O 4.54 2.02 1.65; C -2.53 0.50 5.32; C -1.97 0.92 3.96; O -2.52 0.50 2.93; C -0.81 1.75 3.98; C -0.16 2.25 2.87; C 1.05 3.11 3.00; O -0.55 2.02 1.64"}}, {"copies": 5, "per_nm²": 5.5, "each_further_copy_eV": {"rev-vdW-DF2": 7.92, "r²SCAN+rVV10": 8.53, "optB88-vdW": 7.67, "RPBE": 10.78, "range": "3.11 eV, 36% of their mean size (0.86 eV without RPBE)", "signs": "agree"}, "mean_of_all_copies_eV": {"rev-vdW-DF2": 5.81, "r²SCAN+rVV10": 6.19, "optB88-vdW": 5.48, "RPBE": 8.42}, "in_rev-vdW-DF2": {"copies_by_their_bonds": {"O to 1 Cu": 2, "H to 1 Cu; O to 1 Cu": 1, "O to 3 Cu": 1, "O to 1 Cu; O to 3 Cu": 1}, "bonds_to_the_slab_Å": {"H–Cu": "1.84", "O–Cu": "1.97 to 2.19"}, "to_the_nearest_other_copy_Å": "2.78 to 2.80", "mean_bader_charge_e": -0.59, "work_function_eV": 4.73, "largest_move_of_a_slab_atom_Å": 0.24, "structure_Å": "C -0.98 7.70 6.81; C -0.34 7.79 5.43; O 0.55 8.65 5.24; C -0.86 6.87 4.46; C -0.72 6.72 3.09; C -1.40 5.51 2.54; O -0.08 7.47 2.24; C 6.84 2.96 6.85; C 7.12 3.39 5.42; O 7.36 4.59 5.19; C 7.13 2.32 4.46; C 7.26 2.25 3.07; C 7.32 0.86 2.55; O 7.30 3.20 2.19; C -5.88 4.17 4.53; C -5.36 4.83 3.27; O -5.68 4.37 2.13; C -4.59 5.99 3.50; C -4.07 6.84 2.58; C -3.52 8.15 2.96; O -4.01 6.59 1.27; C 1.79 5.32 2.72; C 2.61 6.54 2.99; O 3.16 7.13 1.96; C 2.76 6.90 4.32; C 3.58 7.91 4.94; C 3.53 7.94 6.46; O 4.30 8.72 4.33; C 4.28 1.39 3.06; C 2.91 1.75 2.67; O 2.65 1.67 1.37; C 1.98 2.13 3.59; C 0.66 2.60 3.35; C -0.07 3.04 4.59; O 0.09 2.67 2.22"}}], "denser_layers": "With 6 copies PET-MAD's relaxations left no such layer: two copies came within bonding distance (61 starts); a copy rose out of contact with the slab (3 starts). DFT didn't try that count. So the last row is where the search ended, and a real layer may saturate before or after it.", "whether_the_methods_agree_on_further_copies": {"margin_eV": 0.05, "on_each_member's_sign": {"agree": 5, "disagree": 0}, "on_each_pair's_order": {"agree": 8, "disagree": 1, "too_close_to_tell": 1}}, "run_times": ["a search for a fragment's layers with the learned potential PET-MAD (148 atoms): 5,630 s on 16 vCPUs (Intel Xeon).", "anneals by molecular dynamics, and relaxations with a learned potential, and not DFT, 5 runs (78 to 134 atoms): 82 to 152 s each on one shared H100.", "relaxations with a learned potential, and not DFT, 5 runs (78 to 134 atoms): 2 to 3 s each on one shared H100.", "rev-vdW-DF2 relaxation of a slab in our DFT code, 23 runs (64 to 134 atoms): 28 to 781 s each on 16 vCPUs (AMD EPYC, Intel Xeon).", "rev-vdW-DF2 single point on a slab in our DFT code, with a search for lower electronic states, 5 runs (64 to 106 atoms): 21 to 1,479 s each on 16 vCPUs (AMD EPYC, Intel Xeon).", "r²SCAN+rVV10 single point on a slab in our DFT code, with a search for lower electronic states, 4 runs (64 to 106 atoms): 229 to 573 s each on 16 vCPUs (AMD EPYC, Intel Xeon).", "optB88-vdW single point on a slab in our DFT code, with a search for lower electronic states, 4 runs (64 to 106 atoms): 72 to 155 s each on 16 vCPUs (AMD EPYC, Intel Xeon).", "RPBE single point on a slab in our DFT code, with a search for lower electronic states, 4 runs (64 to 106 atoms): 62 to 194 s each on 16 vCPUs (AMD EPYC, Intel Xeon).", "rev-vdW-DF2 single point on a slab in our DFT code, with a search for lower electronic states, 2 runs (120 to 134 atoms): 660 to 767 s each on 32 vCPUs (Intel Xeon).", "r²SCAN+rVV10 single point on a slab in our DFT code, with a search for lower electronic states, 2 runs (120 to 134 atoms): 186 to 713 s each on 32 vCPUs (AMD EPYC, Intel Xeon).", "optB88-vdW single point on a slab in our DFT code, with a search for lower electronic states, 2 runs (120 to 134 atoms): 73 to 74 s each on 32 vCPUs (AMD EPYC).", "RPBE single point on a slab in our DFT code, with a search for lower electronic states, 2 runs (120 to 134 atoms): 109 to 111 s each on 32 vCPUs (Intel Xeon)."]}